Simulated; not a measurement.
{"formula": "MgCoPd6", "space_group": "P4/mmm", "property": "orbital make-up of the electronic states", "method": {"name": "r²SCAN, with Löwdin's projections of the states", "program": "our DFT code", "known_error": "In our tests on 61 crystals, our DFT code and VASP agreed within 0.05 eV on a centre and 1 point on a share nine times in ten, but another choice of orbitals often changes a share by 10 to 60% of itself, and typically moves a centre by 0.1 eV, or by 0.3 for an early metal's d and 0.7 for a metal's p."}, "notes": ["Our DFT code projects the states on free atoms' orbitals, made orthogonal by Löwdin's method, and our own script averages over energy, so counts and shares are approximate.", "A shell's centre is the mean energy of the middle 80% of its filled states, over all its element's atoms, and its marks are the means around their 10% and 90% points. Its count includes its share of the bonds, so a formally empty shell has one too.", "Energies are from the Fermi level, and states are counted down to −12 eV. A shell may have gaps between its marks, so its centre is a mean and needn't be a level. Weight in a distant band can pull a mark far out, and the centre too.", "Densities of states are of both spins, and are converged to about 5%, except beside narrow peaks and in dips. Those at the Fermi level are averaged over about 0.1 eV, so beside a steep edge they take in its tail.", "The rest of the states lies in shells that aren't named, such as most elements' outer s, or in no orbital, as between the atoms. Most metals' empty p shells aren't projected on, so their neighbours' counts and shares take in part of that weight.", "The remaining notes are on the crystal's structure and ground state.", "r²SCAN puts the magnetic metals Cr, Fe and Co too low in energy beside many of their compounds, so one that has been made can seem unstable, most of all where that element is among its competing phases.", "r²SCAN can give a metal moments that are too large, or that the real one lacks, and can choose the wrong order."], "structure": {"cell": {"a": 3.865, "c": 7.87}, "sites": [["Mg", "1a", 0, 0, 0], ["Co", "1b", 0, 0, 0.5], ["Pd", "1c", 0.5, 0.5, 0], ["Pd", "1d", 0.5, 0.5, 0.5], ["Pd", "4i", 0, 0.5, 0.2573]], "relaxed_in": "r²SCAN", "starting_structure": "a calculated one from the Alexandria database"}, "values": {"filled_shells": {"Co 3d": {"electrons_per_atom": 7.5, "centre_eV": -2.79, "lower_mark_eV": -4.8, "upper_mark_eV": -0.6}, "Pd 4d": {"electrons_per_atom": 9.4, "centre_eV": -2.71, "lower_mark_eV": -4.6, "upper_mark_eV": -0.8}}, "states_at_the_fermi_level_per_eV_per_atom": 1.02, "mean_states_per_eV_per_atom_in_ranges_from_the_fermi_level": {"−1.5 to 0 eV": 1.4, "−0.3 to 0 eV": 1.15, "0 to 0.3 eV": 0.68, "0 to 1.5 eV": 0.51}, "shares_at_the_fermi_level_percent": {"Pd 4d": 70, "Co 3d": 15, "the rest": 15}, "states_at_the_fermi_level_per_eV_per_atom_of_its_element": {"Co 3d": 1.23, "Pd 4d": 0.94}}, "ground_state": {"method": "r²SCAN", "program": "our DFT code", "energy_above_hull_meV_per_atom": 33, "magnetic_order": "ferromagnetic"}, "notes_on_the_results": {"notes": ["Within 1.5 eV of the Fermi level the density of states, per eV and atom and averaged over about 0.1 eV, is highest (2.41) at −1.45 eV. Within 1.5 eV of the Fermi level it is lowest (0.26) at the upper end of that range."]}, "run_times": {"this_property": ["Our DFT code, r²SCAN single point with density of states (8 atoms, 405 k-points, 2,601-point k-mesh for the density of states, spin-polarised): 36 s on 16 vCPUs (AMD EPYC)."]}}